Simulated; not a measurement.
{"formula": "CeRu4P12", "space_group": "Im-3", "property": "the paramagnet's gap, local moments and mass enhancement, from its d electrons' repulsion", "method": {"name": "DFT+DMFT, starting from the crystal as relaxed in r²SCAN", "program": "w2dynamics 1.1.5; Quantum ESPRESSO 7.5; TRIQS 4.0.2", "settings": {"double_counting": "fixed", "kelvin": 600, "anion_u": true}, "run_in": "r²SCAN+DMFT at 600 K with a fixed double counting and no 4f levels on trivalent Ce", "by_quantity": ["band gap, Sommerfeld coefficient: r²SCAN+DMFT at 600 K with a fixed double counting and no 4f levels on trivalent Ce, paramagnetic"], "in_general": "Dynamical mean-field theory solves open d shells' density–density repulsion by quantum Monte Carlo, without magnetic order, spin–orbit coupling or correlations between atoms. It starts from DFT, with a fixed U lowering anions' p levels. U is from linear response (±0.5 eV), and J 70% of the atom's. Gaps are mostly within 1 eV of measurement (Fe₂O₃'s is nearly doubled), γ within about threefold. Some Mott insulators stay metallic. Its bands are r²SCAN's, or PBEsol's if that loop fails, lets a d count run away or loses a high spin. In our tests its gaps on r²SCAN's and PBEsol's bands differed by up to about 0.8 eV, either way. On r²SCAN's its γ was lower in 9 of 10 metals, typically by 15%, and so further below measurement in 8. On r²SCAN's bands over a third of the high-spin oxides of Mn, Fe and Co didn't settle, and so got no values. On PBEsol's, the fluoride MnF₂'s gap is 2 to 4 eV too narrow. Quantum ESPRESSO gives the bands and U. TRIQS gives the orbitals and lattice sums, and w2dynamics the Monte Carlo, which TRIQS repeats. Our own scripts run the loop, fit the self-energy, and derive gaps, masses and γ.", "caveats": ["Peaks that lie over 1 eV away are rough, and may merge.", "A broad band may give none, though it holds many states. A lasting moment is the square root of the spin's correlation over an imaginary time of ħ/2kT.", "Hund's coupling, the double counting and the use of a U on anions were chosen here to suit measured gaps, masses and heat capacities, perhaps including this crystal's."]}, "caution": "Some of these results are doubtful; see the notes after them.", "values": {"paramagnet's_state_by_DMFT_(insulator_semimetal_bad_metal_damped_metal_or_Fermi_liquid)": "Fermi liquid", "paramagnet's_gap_by_DMFT_in_eV": 0, "magnetic_ions'_share_of_the_states_at_the_poorer_edge_of_the_gap_by_DMFT_taken_as_0_if_there_is_no_gap_or_a_wide_band_sets_it_in_%": 0, "mass_enhancement_by_DMFT": 1.0, "electronic_heat_capacity_coefficient_γ_by_DMFT_per_formula_unit_in_mJ/(mol_K²)": 11.6, "paramagnet's_largest_lasting_local_moment_along_one_axis_by_DMFT_in_μB": 0.0, "largest_instantaneous_local_moment_along_one_axis_by_DMFT_in_μB": 1.35}, "structure": {"cell": {"a": 8.065}, "sites": [["Ce", "2a", 0, 0, 0], ["Ru", "8c", 0.25, 0.25, 0.25], ["P", "24g", 0, 0.1436, 0.3567]], "relaxed_in": "r²SCAN", "starting_structure": "a calculated one from the Materials Project"}, "notes_on_the_results": {"notes": ["DFT+DMFT of the paramagnet at 600 K, by w2dynamics and TRIQS on Quantum ESPRESSO's r²SCAN bands without spin (with a GGA's pseudopotentials). The p levels are lowered by a fixed U, from linear response in other compounds: 2 eV on P. The d shells have U from linear response in PBEsol and J at 70% of the free atom's: 4.5 and 0.62 eV for Ru. Ce is taken as trivalent, though the ground state has a Ce with only 0.7 μB, whose 4f shell is emptier or mixes with the bands, and Nd's pseudopotential, which has no 4f levels, stands in for it. The double counting is fixed at the bands' own d counts, which holds the shells near those, in place of the density's feedback.", "The paramagnet has no gap. Within a few kT of the Fermi level it has 0.19 states per eV per atom, against 0.20 in the bands. Its quasiparticles are 1.02 times as heavy as band electrons. Without that mass, but shifted by the self-energy and interpolated onto a finer mesh, their bands would have 0.28 states per eV per atom over about 0.1 eV at the Fermi level, or 4.8 per formula unit. With the mass, that gives a γ of 11.6 mJ/(mol K²) per formula unit, or 0.7 per atom, to which phonons would add. Those shifted bands' states are 17% Ru d, and the mass is the mean over them of each orbital's own, which is 1 − Im Σ/ω at the first Matsubara frequency, with 1 for the rest. With neither the mass nor the shift, the same sum gives 4.9 states per eV per formula unit, and a γ of 11.5. The quasiparticles are long-lived, with no lasting moment of over 1.0 μB, so it is a Fermi liquid. Their scattering rate, as a half-width, is under 0.05 kT.", "These results leave out Ce's 4f electrons, and any moment of theirs. In an insulator their level may lie within the gap, and in a metal they often make the real mass and γ ten times as large, or more. If mixing with those levels is what opens the ground state's gap, a metal here is false.", "Ru's d shell holds 7.72 electrons with its share of the bonds (7.66 in the bands), and that number fluctuates by ±0.98. Electrons in each orbital, with its mass enhancement: eg 1.26 (1.08) × 2; t₂g 1.63 (1.10); t₂g 1.78 (1.11) × 2.", "Ru's moment is 1.35 μB at any instant, as a root mean square along one axis, and 0.02 μB of that lasts rather than being screened. Independent electrons with these occupations would have 1.27 μB at any instant. Its d states peak at about −1.4 and +3.1 eV from the Fermi level. Peaks that lie over 1 eV away are rough, and may merge. A broad band may give none, though it holds many states. A lasting moment is the square root of the spin's correlation over an imaginary time of ħ/2kT. In a Fermi liquid it shrinks on cooling, and under about 0.15 μB it can't be told from zero."], "on_the_method": {"caveats": ["Ce is taken as trivalent, though the ground state has a Ce with only 0.7 μB, whose 4f shell is emptier or mixes with the bands, and Nd's pseudopotential, which has no 4f levels, stands in for it."]}}, "run_times": {"this_calculation": ["Quantum ESPRESSO, DFPT@PBEsol linear-response Hubbard U with its ground state (17 atoms, 1 perturbed atom, coarse k- and q-meshes): 60 s on 16 vCPUs (AMD EPYC)."]}}